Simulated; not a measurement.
{"material": "amorphous SiO₂/largely crystalline HfO₂ with an oxide layer of 75% Zr and 25% Gd", "family": "dipole layers between amorphous silica and largely crystalline hafnia", "design": {"dopant": "Gd", "codopant": "Zr", "share": 75}, "added_cations_1e14_per_cm2": {"Gd": 1.81, "Zr": 5.44}, "method": "Learned potentials made this structure. NEP89 quenched the two films, and PET-MAD relaxed them, and then, with every mass set to 25 u, melted the middle of the stack at 5000 K, held it at 3200 K for 4.5 ps, cooled it to 1400 K in 9 ps and then to 100 K, and relaxed it. r²SCAN in VASP at 420 eV (PAW, Γ point, dipole correction) then relaxed it for up to 12 steps, towards 0.12 eV/Å. Atoms tagged 0 stayed where the potentials put them, and those tagged 2 moved as one body. A threshold shift is the vacuum step of a blank, which is the same stack with a layer of HfO₂, less this stack's. The learned potential is poor for open 4f shells, so it melted Y in place of Gd, and only the DFT relaxation tells the two apart. There Gd is trivalent, with its 4f electrons held in the core, so their levels are left out of the gap. Our DFT code has no PAW file of Eu, Gd or Yb with 4f in the core, so VASP calculated these cells. The undoped ones are our DFT code's.", "check_against_measurements": "This method missed its check: for six elements, differences between mean shifts were 0.32 V off, where 0.25 was allowed and predicting no change gives 0.44. That supports a large change's direction, and not its size. The other quantities are unchecked. Measured with Gd alone, in other stacks: about −0.35 V from a cap of unknown dose, though +0.11 V without the gate's silicon overlayer (Caraveo-Frescas et al., Applied Physics Letters, 2012). No measured shift was compared for Zr.", "limits": "There is no silicon channel, gate metal or fixed charge, and the layer was put at the interface by hand. The potentials have no explicit long-range electrostatics. PET-MAD's energies favour large dipoles more than r²SCAN's do, so it probably exaggerates differences between layers. The slab's free faces can set its gap. The melt's height is fixed by an assumed volume for each oxide, which the added thickness mostly repeats.", "note": "This is one small glass. Its step scatters from glass to glass by 0.6 to 1.2 V, depending on the layer, so only the mean of many is a prediction. A state's shares are of its weight inside VASP's PAW spheres, and another division would give other shares.", "zero_of_the_shifts": "The blank only adds HfO₂ to HfO₂, which should shift nothing, yet its vacuum step lies 0.26 ± 0.05 V from that of the stack with no layer, for an unknown cause. So the zero of these shifts is unsure by about that much, and those from the blank were mostly more negative than the measured ones. This layer's mean shift is negative from the blank and positive from the stack with no layer, so the calculation doesn't show which way it moves a threshold.", "threshold_shift_of_all_cells_V": {"mean": -0.094, "standard_error": 0.072, "cells": 128, "mean_from_the_stack_with_no_layer": 0.171}, "r2SCAN": {"vacuum_step_hafnia_less_silica_eV": -1.095, "slab_gap_eV": 4.171, "highest_filled_state_shares": {"O": 0.92, "Si": 0.0, "Hf": 0.07, "Zr": 0.0, "Gd": 0.0}, "lowest_empty_state_shares": {"O": 0.11, "Si": 0.0, "Hf": 0.13, "Zr": 0.7, "Gd": 0.05}, "threshold_shift_V": -0.45, "largest_force_left_eV_per_angstrom": 0.151, "dopants": {"Gd": {"effective_coordination_number": 5.88, "oxygen_bond_angstrom": 2.312, "share_of_its_oxygens_on_Si": 0.29, "share_of_its_oxygens_on_Hf": 0.64}, "Zr": {"effective_coordination_number": 5.77, "oxygen_bond_angstrom": 2.118, "share_of_its_oxygens_on_Si": 0.32, "share_of_its_oxygens_on_Hf": 0.68}}, "Si_O_Si_bridges": 43, "oxygens_on_one_Si": 10, "O_O_bonds": 0}, "structure_from_the_learned_potentials": {"cell_angstrom": [10.5, 10.5, 29.0], "elements": "O Si Si Si O O O Si O O O O O O O Si O O Si Si O O Si O O Si O O Si O Si O Si O Si O O O Si O O O O O Si Si O O O Si O O O O Si O O Si O O O O O Si O Si O Si Si Si O O O O O Hf O Hf O O Hf Hf Hf Hf Hf O O O Hf O O O O Hf O Hf O O O O O O O O O O O O O Hf O Hf Hf O Hf Hf O O O O Hf Hf O O O Hf O O Hf O Hf Hf Hf O O O Hf O O O O Hf O O Zr O O O Zr Zr O O Zr O O O O Zr Gd O O O O O O Zr Gd", "tags": "11101010011010101100010010001110100001111110111101101010100001010011101011112111111121212122222122121222122212212221111121112221112222112212212111111111111111111111111", "positions_angstrom": [[1.754, 9.903, 14.885], [6.801, 9.566, 10.328], [3.069, 6.24, 10.326], [6.634, 8.382, 7.354], [9.426, 0.26, 11.5], [3.826, 2.789, 8.669], [7.931, 8.703, 11.096], [9.465, 2.589, 8.122], [0.504, 2.255, 7.658], [10.219, 6.56, 16.529], [2.016, 7.044, 9.373], [0.215, 10.23, 7.615], [5.624, 0.941, 13.083], [9.564, 5.928, 5.934], [7.188, 0.64, 10.236], [0.152, 10.073, 5.98], [1.451, 0.703, 12.473], [7.934, 2.568, 11.827], [8.408, 1.641, 5.685], [4.251, 2.934, 7.129], [5.741, 6.997, 7.356], [3.67, 9.71, 13.279], [5.97, 5.375, 7.277], [7.142, 5.053, 6.213], [5.056, 3.742, 10.791], [5.689, 0.572, 5.947], [8.088, 7.968, 6.811], [10.138, 7.206, 8.245], [1.455, 1.827, 11.299], [4.707, 6.259, 10.041], [5.826, 5.07, 10.198], [8.391, 1.663, 7.32], [3.619, 3.347, 10.151], [6.766, 9.087, 8.796], [2.854, 0.858, 5.993], [1.548, 0.157, 5.321], [4.211, 0.313, 5.277], [1.237, 1.074, 9.857], [0.394, 7.093, 9.687], [7.027, 5.168, 11.259], [2.681, 4.655, 10.114], [0.057, 1.301, 15.619], [0.586, 3.207, 11.621], [4.683, 4.481, 6.83], [2.435, 0.268, 13.694], [5.244, 9.901, 12.8], [4.719, 6.731, 13.535], [9.246, 2.248, 9.676], [3.076, 2.492, 6.068], [7.622, 4.073, 12.325], [0.028, 5.728, 10.577], [6.43, 4.784, 8.713], [10.489, 8.432, 10.514], [9.149, 4.119, 7.725], [5.878, 7.406, 14.35], [2.651, 0.53, 7.603], [5.439, 9.482, 11.231], [9.586, 7.378, 6.711], [9.504, 0.503, 5.286], [8.792, 3.213, 5.286], [6.974, 1.133, 5.096], [3.029, 2.303, 11.233], [6.045, 9.573, 6.441], [8.468, 1.412, 10.829], [5.433, 1.809, 6.984], [8.686, 4.574, 6.231], [2.545, 7.208, 15.388], [9.446, 9.076, 11.606], [0.083, 4.783, 11.928], [1.196, 0.878, 8.237], [9.076, 4.746, 12.634], [10.424, 8.464, 5.814], [8.483, 2.692, 20.238], [2.781, 5.566, 17.691], [2.893, 2.546, 17.532], [8.754, 6.676, 18.277], [10.21, 1.302, 22.089], [1.698, 1.423, 18.834], [5.007, 8.343, 20.217], [1.218, 2.759, 20.165], [3.189, 4.141, 16.341], [10.063, 4.092, 19.809], [10.269, 9.401, 19.804], [6.888, 9.141, 19.84], [6.71, 5.081, 23.477], [3.658, 8.055, 17.938], [4.962, 9.033, 23.842], [5.216, 2.509, 20.108], [4.962, 7.665, 22.371], [6.524, 0.121, 18.461], [3.206, 3.83, 21.891], [6.71, 6.548, 22.083], [10.214, 3.83, 21.894], [10.21, 5.079, 23.48], [3.208, 1.301, 22.086], [10.286, 3.17, 16.062], [4.958, 3.783, 23.842], [1.463, 9.029, 23.843], [3.463, 0.331, 18.801], [10.209, 6.549, 22.087], [7.158, 6.408, 14.523], [1.462, 3.782, 23.854], [1.46, 0.972, 23.904], [8.46, 0.976, 23.903], [6.943, 2.901, 17.99], [8.457, 6.227, 23.901], [6.717, 3.828, 21.894], [4.961, 0.974, 23.896], [8.323, 5.174, 19.64], [4.961, 2.415, 22.37], [6.718, 9.078, 21.888], [3.282, 8.979, 16.052], [1.46, 7.664, 22.368], [1.459, 6.226, 23.901], [8.461, 7.666, 22.369], [1.355, 6.966, 17.704], [6.574, 3.882, 13.576], [6.849, 8.07, 18.066], [1.488, 10.422, 20.207], [4.913, 10.348, 16.305], [10.21, 10.326, 23.474], [3.137, 9.103, 19.744], [1.477, 7.889, 19.864], [9.953, 3.031, 18.033], [3.212, 6.55, 22.087], [6.713, 10.329, 23.473], [10.212, 9.078, 21.887], [8.515, 10.467, 20.008], [6.571, 3.944, 19.781], [8.48, 7.859, 20.194], [1.46, 2.417, 22.378], [8.462, 2.419, 22.375], [3.21, 10.326, 23.473], [8.466, 3.784, 23.852], [7.292, 5.77, 17.193], [8.282, 0.496, 16.698], [3.209, 5.078, 23.478], [6.714, 1.3, 22.083], [8.627, 8.752, 15.648], [4.962, 6.226, 23.904], [8.464, 9.032, 23.844], [5.185, 6.61, 17.765], [3.21, 9.078, 21.886], [10.416, 0.501, 18.283], [4.778, 2.626, 13.812], [9.766, 8.501, 18.094], [4.938, 5.292, 16.309], [6.201, 8.918, 13.735], [2.798, 6.106, 13.683], [8.374, 1.419, 18.54], [3.132, 1.603, 14.256], [5.416, 5.457, 19.302], [6.815, 9.538, 16.528], [8.708, 4.077, 15.375], [0.817, 5.534, 13.167], [3.537, 4.294, 14.159], [1.345, 4.226, 15.689], [6.791, 4.474, 15.713], [4.976, 1.638, 17.864], [5.263, 2.852, 15.743], [0.124, 5.812, 18.916], [5.38, 7.882, 15.867], [2.778, 6.729, 11.803], [9.722, 8.416, 13.034], [1.54, 9.055, 17.176], [10.212, 9.948, 16.325], [9.36, 6.836, 14.459]]}, "structure_after_r2SCAN": {"cell_angstrom": [10.5, 10.5, 29.0], "elements": "O Si Si Si O O O Si O O O O O O O Si O O Si Si O O Si O O Si O O Si O Si O Si O Si O O O Si O O O O O Si Si O O O Si O O O O Si O O Si O O O O O Si O Si O Si Si Si O O O O O Hf O Hf O O Hf Hf Hf Hf Hf O O O Hf O O O O Hf O Hf O O O O O O O O O O O O O Hf O Hf Hf O Hf Hf O O O O Hf Hf O O O Hf O O Hf O Hf Hf Hf O O O Hf O O O O Hf O O Zr O O O Zr Zr O O Zr O O O O Zr Gd O O O O O O Zr Gd", "tags": "11101010011010101100010010001110100001111110111101101010100001010011101011112111111121212122222122121222122212212221111121112221112222112212212111111111111111111111111", "positions_angstrom": [[1.912, 9.968, 14.793], [6.9, 9.577, 10.31], [3.167, 6.346, 10.277], [6.634, 8.382, 7.354], [9.543, 0.295, 11.471], [3.826, 2.789, 8.669], [8.084, 8.732, 11.016], [9.465, 2.589, 8.122], [0.504, 2.255, 7.658], [10.522, 6.653, 16.361], [2.128, 7.082, 9.248], [0.215, 10.23, 7.615], [5.78, 1.037, 12.946], [9.564, 5.928, 5.934], [7.273, 0.657, 10.24], [0.152, 10.073, 5.98], [1.575, 0.717, 12.422], [8.067, 2.603, 11.828], [8.408, 1.641, 5.685], [4.251, 2.934, 7.129], [5.741, 6.997, 7.356], [3.86, 9.786, 13.325], [5.97, 5.375, 7.277], [7.142, 5.053, 6.213], [5.119, 3.777, 10.803], [5.689, 0.572, 5.947], [8.088, 7.968, 6.811], [10.138, 7.206, 8.245], [1.532, 1.841, 11.256], [4.812, 6.32, 10.057], [5.898, 5.106, 10.208], [8.391, 1.663, 7.32], [3.681, 3.397, 10.14], [6.766, 9.087, 8.796], [2.854, 0.858, 5.993], [1.548, 0.157, 5.321], [4.211, 0.313, 5.277], [1.28, 1.071, 9.842], [0.515, 7.143, 9.609], [7.135, 5.189, 11.22], [2.792, 4.742, 10.139], [0.355, 1.468, 15.369], [0.673, 3.224, 11.547], [4.683, 4.481, 6.83], [2.592, 0.366, 13.631], [5.412, 9.984, 12.765], [4.887, 6.898, 13.354], [9.297, 2.27, 9.671], [3.076, 2.492, 6.068], [7.793, 4.129, 12.284], [0.181, 5.773, 10.487], [6.43, 4.784, 8.713], [10.651, 8.508, 10.409], [9.149, 4.119, 7.725], [6.102, 7.47, 14.177], [2.651, 0.53, 7.603], [5.551, 9.476, 11.222], [9.586, 7.378, 6.711], [9.504, 0.503, 5.286], [8.792, 3.213, 5.286], [6.974, 1.133, 5.096], [3.096, 2.337, 11.193], [6.045, 9.573, 6.441], [8.552, 1.43, 10.833], [5.433, 1.809, 6.984], [8.686, 4.574, 6.231], [2.765, 7.311, 15.287], [9.603, 9.112, 11.518], [0.248, 4.82, 11.819], [1.196, 0.878, 8.237], [9.243, 4.827, 12.506], [10.424, 8.464, 5.814], [8.822, 2.833, 19.908], [3.094, 5.671, 17.542], [3.154, 2.679, 17.294], [9.112, 6.819, 18.019], [10.569, 1.467, 21.761], [2.006, 1.538, 18.549], [5.357, 8.508, 19.897], [1.559, 2.889, 19.861], [3.496, 4.289, 16.183], [10.431, 4.223, 19.498], [10.613, 9.544, 19.509], [7.233, 9.304, 19.529], [7.069, 5.246, 23.149], [3.972, 8.139, 17.708], [5.32, 9.198, 23.514], [5.617, 2.669, 19.78], [5.32, 7.83, 22.043], [6.888, 0.28, 18.164], [3.564, 3.996, 21.563], [7.069, 6.714, 21.755], [10.572, 3.996, 21.566], [10.568, 5.245, 23.152], [3.567, 1.467, 21.758], [10.627, 3.342, 15.771], [5.316, 3.949, 23.514], [1.821, 9.195, 23.515], [3.784, 0.467, 18.544], [10.568, 6.715, 21.759], [7.374, 6.496, 14.304], [1.821, 3.948, 23.526], [1.818, 1.138, 23.576], [8.819, 1.141, 23.575], [7.301, 3.137, 17.588], [8.815, 6.393, 23.573], [7.076, 3.994, 21.566], [5.32, 1.139, 23.568], [8.696, 5.303, 19.351], [5.319, 2.58, 22.042], [7.076, 9.243, 21.56], [3.593, 9.091, 15.871], [1.818, 7.83, 22.04], [1.818, 6.391, 23.573], [8.819, 7.832, 22.041], [1.708, 7.086, 17.488], [6.79, 3.938, 13.556], [7.188, 8.223, 17.788], [1.81, 10.564, 19.915], [5.193, 10.43, 16.061], [10.569, 10.492, 23.146], [3.456, 9.24, 19.447], [1.806, 8.032, 19.651], [10.305, 3.165, 17.727], [3.57, 6.716, 21.759], [7.071, 10.495, 23.145], [10.571, 9.244, 21.559], [8.865, 10.613, 19.699], [6.962, 4.112, 19.482], [8.824, 8.02, 19.893], [1.818, 2.582, 22.05], [8.821, 2.584, 22.048], [3.568, 10.491, 23.145], [8.824, 3.95, 23.524], [7.623, 5.929, 16.973], [8.594, 0.63, 16.381], [3.568, 5.244, 23.15], [7.072, 1.466, 21.755], [8.927, 8.838, 15.447], [5.32, 6.392, 23.576], [8.822, 9.198, 23.516], [5.548, 6.76, 17.571], [3.568, 9.243, 21.558], [10.72, 0.643, 17.994], [4.951, 2.751, 13.641], [10.12, 8.635, 17.816], [5.279, 5.366, 16.186], [6.438, 9.05, 13.678], [2.966, 6.23, 13.567], [8.737, 1.541, 18.226], [3.294, 1.721, 14.125], [5.808, 5.635, 19.115], [7.152, 9.65, 16.208], [9.033, 4.272, 15.165], [1.028, 5.528, 13.044], [3.802, 4.444, 13.981], [1.675, 4.434, 15.489], [7.09, 4.431, 15.705], [5.282, 1.767, 17.613], [5.417, 2.937, 15.577], [0.484, 5.957, 18.702], [5.621, 7.942, 15.697], [2.843, 6.94, 11.71], [9.939, 8.439, 12.915], [1.914, 9.23, 17.077], [10.548, 10.065, 16.064], [9.576, 6.81, 14.322]]}, "run_times": ["melt and quench of 2 cells with the learned potential PET-MAD, 64 runs (167 atoms): 2,199 to 8,080 s each on 4 vCPUs (AMD EPYC, Intel Xeon).", "r²SCAN relaxation in VASP, 128 runs (167 atoms): 835 to 5,429 s each on 16 vCPUs (AMD EPYC, Intel Xeon).", "HSE06 single point in VASP, 4 runs (167 atoms): 1,705 to 3,071 s each on 16 vCPUs (AMD EPYC, Intel Xeon)."]}